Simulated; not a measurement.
{"formula": "Ni8Pt6Ga", "space_group": "P-1", "property": "magnetic ground state among collinear orders", "method": {"name": "r²SCAN", "program": "dft", "known_error": "On metals of V to Ni other than oxides and halides in our tests, it told rightly whether a magnet has a net moment or is an antiferromagnet in 82 of 96, made strong magnets' net moments 14% too large on average, and gave moments to 13 of 22 that have no magnetic order. Its competing phases and elements may have used any of our builds. Put on one zero, their energies agreed within 0.13 meV per atom in nine of ten, but about one magnetic run in fifty ended in another state."}, "notes": ["The moments are spins alone, and a site's is that within a sphere whose radius is about 0.4 of its atom's shortest bond.", "A label such as Ni1 counts that element's sites, in the structure's order.", "The values with spin–orbit coupling rest on a further run, with no atom moved and the spins started along c. All the others leave it out.", "Moments that are too large can reverse the polarisation's sign, as they do in iron.", "In our tests r²SCAN made most magnetic metals' net moments too large, a few by over half. A weak moment can be several times too large, and even a large one may not be real."], "caution": "Some of these results are doubtful; see the notes after them.", "values": {"magnetic_order": "ferromagnetic", "kind_of_order_is_decided_in_this_method": true, "net_moment_μB_per_formula_unit": 7.82, "magnetisation_T": 0.47, "site_moments_μB": {"Ni1": 0.87, "Ni2": 0.83, "Ni3": 0.87, "Ni4": 0.76, "Pt1": 0.29, "Pt2": 0.3, "Pt3": 0.32}, "spin_polarisation_at_fermi_level_percent": -61, "with_spin_orbit": {"sizes_of_spin_moments_μB": {"Ni": {"from": 0.73, "to": 0.85}, "Pt": 0.29}, "net_spin_moment_μB_per_formula_unit": 7.61}, "without_it_on_the_same_k_points": {"sizes_of_spin_moments_μB": {"Ni": {"from": 0.76, "to": 0.88}, "Pt": 0.31}, "net_spin_moment_μB_per_formula_unit": 7.93}, "list_of_orders": [{"order": "parallel spins", "energy_meV_per_magnetic_atom": 0}, {"order": "spins opposed in none of the Ni1–Ni4 pairs at 2.59 Å, none of the Ni1–Ni1 pairs at 2.60 Å and all of the Ni4–Ni4 pairs at 2.61 Å", "energy_meV_per_magnetic_atom": 23}, {"order": "spins opposed in none of the Ni1–Ni4 pairs at 2.59 Å, all of the Ni1–Ni1 pairs at 2.60 Å and all of the Ni4–Ni4 pairs at 2.61 Å (no moment on Pt)", "energy_meV_per_magnetic_atom": 36}]}, "structure": {"cell": {"a": 4.583, "b": 6.904, "c": 6.94, "alpha": 95.56, "beta": 108.3, "gamma": 108.78}, "sites": [["Ni", "2i", 0.0606, 0.4684, 0.3314], ["Ni", "2i", 0.2745, 0.8623, 0.3338], ["Ni", "2i", 0.331, 0.3329, 0.6658], ["Ni", "2i", 0.3927, 0.8004, -0.0008], ["Pt", "2i", 0.1389, 0.9424, 0.6736], ["Pt", "2i", 0.1948, 0.3953, 0.994], ["Pt", "2i", 0.4819, 0.2781, 0.3432], ["Ga", "1a", 0, 0, 0]], "relaxed_in": "r²SCAN", "starting_structure": "a calculated one from the Alexandria database"}, "ground_state": {"method": "r²SCAN", "program": "dft", "energy_above_hull_meV_per_atom": 45}, "notes_on_the_results": {"notes": ["By their coarse meshes of k-points, the list's energies can be several meV off.", "The polarisation is averaged over about 0.1 eV, and is negative since it favours the minority spin.", "This is the lowest state found from 46 collinear starts. The list's distances and energies, per Ni, are from rougher runs with fewer k-points, on the structure relaxed from parallel spins. With the two compared states relaxed and with the full k-points, the best other state lies 22 meV per Ni higher. The list leaves out further states, from +38 up."]}}